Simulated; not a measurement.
{"formula": "AgCd2GaSe2S2", "space_group": "Cm", "property": "infrared spectrum", "method": {"name": "r²SCAN+rVV10, from the harmonic vibrations at Γ and the Born charges, with the response to a field in r²SCAN", "program": "dft", "known_error": "In our tests of r²SCAN on 200 measured infrared and Raman lines of 41 crystals, half of the frequencies were within 1.6% and nine in ten within 7%, soft ones worst, but no intensity was compared with a measurement."}, "notes": ["By symmetry, the optical modes are 14A′ + 7A″, seen in both Raman and infrared spectra.", "Only a few kinds of bond are examined in naming a mode's motion, so it may also stretch others.", "The lines are at their harmonic, transverse frequencies. Stability away from Γ wasn't calculated. Intensities are areas, averaged over directions and for a mole of the formula as it's written. A relative one has the largest as 100. Brackets give the direction of the field that is absorbed. Only the main shares of the kinetic energy are given.", "The remaining notes are on the crystal's structure and ground state.", "r²SCAN+rVV10 puts Cu's and Ag's filled d levels too high, so such a compound's gap is typically 0.6 to 1.1 eV too narrow, and can close."], "caution": "The crystal's structure or ground state is in some doubt; see the notes after the results.", "structure": {"cell": {"a": 14.988, "b": 4.046, "c": 7.223, "beta": 115.86}, "sites": [["Ag", "2a", 0, 0, 0], ["Cd", "2a", 0.2117, 0, 0.882], ["Cd", "2a", 0.7344, 0, 0.4397], ["Ga", "2a", 0.4801, 0, 0.4591], ["Se", "2a", 0.3009, 0, 0.2993], ["Se", "2a", 0.8032, 0, 0.8294], ["S", "2a", 0.024, 0, 0.6654], ["S", "2a", 0.5487, 0, 0.2384]], "relaxed_in": "r²SCAN+rVV10", "starting_structure": "a calculated one from the Alexandria database"}, "values": {"infrared_active_lines": 21, "strongest_line_cm-1": 194, "its_intensity_km_per_mol": 394, "total_intensity_km_per_mol": 1772, "highest_polar_longitudinal_frequency_cm-1": 369, "lines": [{"frequency_cm-1": 24, "symmetry": "A″ (∥ b)", "relative_intensity": 0, "raman_active": true, "kinetic_energy": "Ag 57%, Cd 21%"}, {"frequency_cm-1": 34, "symmetry": "A′ (⊥ b)", "relative_intensity": 0, "raman_active": true, "kinetic_energy": "Ag 45%, Cd 31%"}, {"frequency_cm-1": 35, "symmetry": "A″ (∥ b)", "relative_intensity": 0, "raman_active": true, "kinetic_energy": "Cd 66%, Se 30%"}, {"frequency_cm-1": 45, "symmetry": "A′ (⊥ b)", "relative_intensity": 0, "raman_active": true, "kinetic_energy": "Cd 55%, Se 19%"}, {"frequency_cm-1": 49, "symmetry": "A′ (⊥ b)", "relative_intensity": 0, "raman_active": true, "kinetic_energy": "Cd 35%, Ag 25%, Se 18%"}, {"frequency_cm-1": 64, "symmetry": "A″ (∥ b)", "relative_intensity": 0, "raman_active": true, "kinetic_energy": "Ga 65%, S 16%"}, {"frequency_cm-1": 110, "symmetry": "A′ (⊥ b)", "relative_intensity": 4, "raman_active": true, "kinetic_energy": "Cd 42%, Ag 38%"}, {"frequency_cm-1": 123, "symmetry": "A′ (⊥ b)", "relative_intensity": 17, "raman_active": true, "kinetic_energy": "Ag 38%, Ga 26%, S 15%"}, {"frequency_cm-1": 142, "symmetry": "A′ (⊥ b)", "relative_intensity": 11, "raman_active": true, "kinetic_energy": "Cd 50%, Se 27%"}, {"frequency_cm-1": 166, "symmetry": "A″ (∥ b)", "relative_intensity": 30, "raman_active": true, "kinetic_energy": "Se 67%, Cd 32%"}, {"frequency_cm-1": 176, "symmetry": "A′ (⊥ b)", "relative_intensity": 23, "raman_active": true, "kinetic_energy": "Se 71%, Cd 25%"}, {"frequency_cm-1": 194, "symmetry": "A′ (⊥ b)", "relative_intensity": 15, "raman_active": true, "kinetic_energy": "Se 70%, Cd 25%"}, {"frequency_cm-1": 194, "symmetry": "A″ (∥ b)", "relative_intensity": 100, "raman_active": true, "kinetic_energy": "S 72%"}, {"frequency_cm-1": 205, "symmetry": "A″ (∥ b)", "relative_intensity": 2, "raman_active": true, "kinetic_energy": "Se 59%, Cd 34%"}, {"frequency_cm-1": 212, "symmetry": "A′ (⊥ b)", "relative_intensity": 10, "raman_active": true, "kinetic_energy": "Se 65%, Cd 32%"}, {"frequency_cm-1": 225, "symmetry": "A″ (∥ b)", "relative_intensity": 42, "raman_active": true, "kinetic_energy": "S 87%", "motion": "stretches Ga–S"}, {"frequency_cm-1": 232, "symmetry": "A′ (⊥ b)", "relative_intensity": 46, "raman_active": true, "kinetic_energy": "Ga 44%, Se 35%, S 21%"}, {"frequency_cm-1": 241, "symmetry": "A′ (⊥ b)", "relative_intensity": 5, "raman_active": true, "kinetic_energy": "S 66%"}, {"frequency_cm-1": 273, "symmetry": "A′ (⊥ b)", "relative_intensity": 12, "raman_active": true, "kinetic_energy": "S 85%"}, {"frequency_cm-1": 282, "symmetry": "A′ (⊥ b)", "relative_intensity": 62, "raman_active": true, "kinetic_energy": "S 82%"}, {"frequency_cm-1": 353, "symmetry": "A′ (⊥ b)", "relative_intensity": 69, "raman_active": true, "kinetic_energy": "S 73%, Ga 27%", "motion": "stretches Ga–S"}]}, "ground_state": {"method": "r²SCAN+rVV10", "program": "dft", "energy_above_hull_meV_per_atom": 84, "magnetic_order": "none"}, "notes_on_the_results": {"notes": ["The Born charges, as means over directions and each element's atoms, are 1.13 for Ag, 2.15 for Cd, 2.66 for Ga, −1.92 for Se and −2.12 for S. A line's dipole needn't follow from the mean Born charges, since their principal values run from 2.01 to 3.13 for Ga, from −2.51 to −1.54 for Se and from −3.25 to −1.32 for S.", "The remaining notes are on the crystal's structure and ground state.", "Learned potentials relaxed some other structures of this formula and put them higher, and DFT didn't calculate them, so one may still be lower."]}, "run_times": {"this_property": ["r²SCAN+rVV10 finite-difference Γ-point phonons with their ground state (8 atoms, 200 k-points): 2.6 min on 16 vCPUs (AMD EPYC).", "r²SCAN DFPT permittivity and Born charges with their ground state (8 atoms, 200 k-points, further k-points of its own for the field's response): 3.3 min on 16 vCPUs (Intel Xeon).", "Together these used 94 vCPU-minutes."]}}